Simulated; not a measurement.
{"formula": "KIn(TeO3)2", "space_group": "Pnma", "property": "relaxed structure and ground state", "method": {"name": "MS2", "program": "VASP 6.6.1", "in_general": "The crystal is relaxed with density functional theory in VASP, a plane-wave PAW code, using MS2, a meta-GGA functional, with spin. DFT starts from a learned potential's guess (PET-MAD or PET-OMat) where that lies near the starting structure, and from the starting structure too where the guess goes far. A few collinear magnetic orders are tried wherever a moment survives, and the relaxation keeps the starting symmetry unless such an order lowers it. All this is at 0 K, for perfectly ordered crystals, without zero-point energy, spin–orbit coupling, a Hubbard U or long-range dispersion forces. VASP gives the energies, forces and stresses, and our own optimiser moves the atoms and the cell, with the stress corrected for the finite cutoff. In our tests, runs on one structure settled in states up to 0.17 eV per atom apart, and volumes were up to 8% too small."}, "structure": {"cell": {"a": 13.344, "b": 5.848, "c": 8.315}, "sites": [["K", "4c", 0.1295, 0.25, 0.0026], ["In", "4c", 0.4069, 0.25, 0.7909], ["Te", "4c", 0.197, 0.25, 0.5156], ["Te", "4c", 0.4261, 0.25, 0.2118], ["O", "4c", 0.3365, 0.25, 0.5543], ["O", "4c", 0.492, 0.25, 0.012], ["O", "8d", 0.0056, 0.5074, 0.8075], ["O", "8d", 0.2021, 0.0042, 0.3707]], "relaxed_in": "MS2", "starting_structure": "a measured one from the Crystallography Open Database", "before_relaxation": {"space_group": "Pnma", "cell": {"a": 13.304, "b": 5.834, "c": 8.251}, "sites": [["K", "4c", 0.1306, 0.25, 0.005], ["In", "4c", 0.4074, 0.25, 0.7878], ["Te", "4c", 0.1974, 0.25, 0.5109], ["Te", "4c", 0.4248, 0.25, 0.214], ["O", "4c", 0.3361, 0.25, 0.5518], ["O", "4c", 0.4877, 0.25, 0.0118], ["O", "8d", 0.006, 0.5072, 0.8063], ["O", "8d", 0.2014, 0.0056, 0.3662]]}}, "values": {"volume_Å3_per_atom": 16.22, "density_g_per_cm3": 5.17, "formation_energy_eV_per_atom": -1.425, "band_gap_eV": 3.12, "least_direct_gap_eV": 3.12, "magnetic_order": "none"}, "measured": ["Measured at 298 K: a = 13.304 Å, b = 5.834 Å and c = 8.251 Å (Bae et al., Inorganic Chemistry, 2014; COD 4341255). The relaxed volume is 1.3% larger. In the measured cell, the relaxed fractional coordinates put every atom within 0.06 Å of its measured place."], "notes_on_the_results": {"notes": ["Relaxed KIn(TeO₃)₂: space group Pnma, 40 atoms in the primitive cell, 16.22 Å³ per atom, 5.17 g/cm³", "Neighbours: K has 10 O (8 at 2.76 to 2.99 and 2 at 3.52 Å) [1 more O at 3.94 Å]. In has 6 O (3 at 2.16 and 3 at 2.18 Å) [InO₆ octahedron, angles 85 to 95°]. Te1 and Te2 have 3 O at 1.86 to 1.89 Å [TeO₃ trigonal pyramid]. O1 and O3 have 1 Te at 1.86 to 1.89 Å, 1 In at 2.16 to 2.18 Å (Te–O–In 125 to 132°) and 2 K at 2.76 to 2.99 Å. O2 has 1 Te at 1.88 Å and 1 In at 2.16 Å (Te–O–In 120°). O4 has 1 Te at 1.88 Å, 1 In at 2.18 Å (Te–O–In 134°) and 2 K at 2.91 and 3.52 Å. The shortest K–Te distance is 3.61 Å and K–In 3.81 Å.", "Formation energy: −1.425 eV per atom, from bcc K (space group Im-3m), tetragonal In (space group I4/mmm), trigonal Te (space group P3_121) and O₂ molecules.", "Magnetism: no moments survive from a start with parallel spins.", "Band gap (MS2): 3.12 eV, direct, at Γ."]}, "run_times": {"this_calculation": ["The learned potential PET-MAD, first guess at the structure, which DFT may not use (40 atoms): 16 s on 4 vCPUs (AMD EPYC).", "VASP, MS2 single point (40 atoms, 8 k-points, spin-polarised, light settings): 25 min on 4 vCPUs (Intel Xeon).", "VASP, MS2 single point (40 atoms, 36 k-points): 12 min on 16 vCPUs (AMD EPYC).", "The learned potential PET-OMat, finite-difference Hessian to precondition DFT's relaxation (40 atoms): 12 s on 4 vCPUs (AMD EPYC).", "VASP, MS2 relaxation (40 atoms, 8 k-points, 5 steps): 18 min on 16 vCPUs (AMD EPYC).", "VASP, MS2 single point with band energies (40 atoms, 18 k-points, bands at 87 k-points): 38 min on 16 vCPUs (AMD EPYC).", "Together these used 20 vCPU-hours."]}}